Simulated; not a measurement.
{"formula": "C6H26N4O10S2", "space_group": "P-1", "property": "band gap", "method": {"name": "HSE06, without phonons or spin–orbit coupling, but for the values that name the coupling", "program": "dft", "known_error": "In our tests on crystals of molecules or rare-gas atoms, HSE06's gap was 2 to 4.6 eV narrower than our G₀W₀'s and 3.8 narrower than one measured band gap, though 0.3 above one edge of absorption."}, "notes": ["Coordinates of k are in the reciprocal axes of the conventional cell."], "structure": {"cell": {"a": 7.253, "b": 7.184, "c": 8.232, "alpha": 88.49, "beta": 101.35, "gamma": 113.53}, "sites": [["C", "2i", 0.0067, 0.4558, 0.0848], ["C", "2i", 0.2237, 0.3287, 0.2889], ["C", "2i", 0.392, 0.2515, 0.31], ["H", "2i", 0.0258, 0.2661, 0.6023], ["H", "2i", 0.031, 0.5666, 0.1836], ["H", "2i", 0.0798, 0.2119, 0.3097], ["H", "2i", 0.1315, 0.6795, 0.9084], ["H", "2i", 0.1596, 0.283, 0.0293], ["H", "2i", 0.1768, 0.8336, 0.5317], ["H", "2i", 0.2691, 0.4591, 0.3752], ["H", "2i", 0.229, 0.9358, 0.2866], ["H", "2i", 0.2473, 0.0458, 0.1011], ["H", "2i", 0.3164, 0.5248, 0.1029], ["H", "2i", 0.4384, 0.2341, 0.4418], ["H", "2i", 0.454, 0.0241, 0.2205], ["H", "2i", 0.4748, 0.6415, 0.7341], ["O", "2i", 0.1214, 0.7629, 0.4216], ["O", "2i", 0.1344, 0.0946, 0.8909], ["O", "2i", 0.2821, 0.2974, 0.6714], ["O", "2i", 0.3005, 0.9689, 0.7208], ["O", "2i", 0.4965, 0.7473, 0.0809], ["N", "2i", 0.1844, 0.3971, 0.1176], ["N", "2i", 0.3234, 0.05, 0.2217], ["S", "2i", 0.3059, 0.156, 0.7984]], "relaxed_in": "r²SCAN+rVV10", "starting_structure": "a measured one from the Crystallography Open Database"}, "values": {"band_gap_eV": 7.46, "gap_type": "indirect", "valence_top_at": "zone-boundary point k = (0.5, −0.5, 0)", "conduction_bottom_at": "Γ", "least_direct_gap_eV": 7.51, "least_direct_gap_at": "Γ", "band_gap_with_spin_orbit_eV": 7.46}, "ground_state": {"method": "r²SCAN+rVV10", "program": "dft", "energy_above_hull_meV_per_atom": 86, "band_gap_eV": 6.15, "magnetic_order": "none"}, "notes_on_the_results": {"notes": ["Spin–orbit coupling doesn't change the gap in r²SCAN on this structure, and so is taken not to change HSE06's."]}, "run_times": {"this_property": ["HSE06 single point with band energies (48 atoms, 18 k-points, bands at 7 k-points): 22 s on 16 vCPUs (AMD EPYC).", "r²SCAN single point, 2 runs (48 atoms): 7 s (36 k-points) and 15 s (120 k-points) on 16 vCPUs (AMD EPYC).", "r²SCAN single point with band energies, 2 runs (48 atoms, 36 k-points): 12 s (bands at 117 k-points) and 13 s (bands at 44 k-points) on 16 vCPUs (AMD EPYC).", "r²SCAN+SOC single point with band energies (48 atoms, 36 k-points, with a search for the band edges over many further k-points): 28 s on 16 vCPUs (AMD EPYC).", "Together these used 26 vCPU-minutes.", "Of these, the runs added for a study of the band edges with spin–orbit coupling (methods run: r²SCAN, r²SCAN+SOC) used 20 vCPU-minutes.", "A calculation may also rest on runs that weren't added for it."]}}